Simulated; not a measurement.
{"formula": "Pb2Ti4O9F2", "space_group": "C2/m", "property": "dielectric response", "method": {"name": "r²SCAN perturbation theory, at 0 K", "program": "dft", "known_error": "In our tests of r²SCAN on salts of Pb or Bi, without spin–orbit coupling, the static permittivity was typically 17% from the measured one and up to 68% (12 crystals), and no electronic permittivity under 10 was compared with a measurement."}, "notes": ["The indices and the reflectance, at normal incidence, hold well below the gap and above the vibrations, and the polarisability is by Clausius and Mossotti's relation. A single permittivity is a mean over directions, and the single index and the reflectance follow from the mean electronic permittivity. The principal indices are listed lowest first, and the birefringence is their spread.", "Tensors have x along a and y in the plane of a and b, and a Born tensor is that of the atom at its site's listed position, with a row for each direction of the field. An element's sites are numbered in the structure's order.", "The listed frequencies are harmonic, at Γ and transverse, with each degenerate set given once. Stability away from Γ wasn't calculated.", "The remaining notes are on the crystal's structure and ground state.", "The gap in r²SCAN is typically 20 to 30% too narrow, by our tests."], "values": {"static_permittivity": 63.8, "electronic_permittivity": 5.43, "ionic_permittivity": 58.4, "refractive_index": 2.33, "principal_refractive_indices": [2.292, 2.328, 2.371], "birefringence": 0.078, "reflectance_below_the_gap": 0.16, "electronic_polarisability_Å3_per_formula_unit": 30.1, "static_permittivity_tensor": [[33.4, 0, -2.1], [0, 110, 0], [-2.1, 0, 47.8]], "electronic_permittivity_tensor": [[5.34, 0, -0.08], [0, 5.62, 0], [-0.08, 0, 5.34]], "born_charges_e": [{"site": "Pb", "mean": 3.47, "tensor": [[3.07, 0, 0.1], [0, 3.89, 0], [0.08, 0, 3.45]]}, {"site": "Ti1", "mean": 6.11, "tensor": [[6.51, 0, -0.1], [0, 6.74, 0], [-0.37, 0, 5.08]]}, {"site": "Ti2", "mean": 5.61, "tensor": [[5.3, 0, -0.18], [0, 5.38, 0], [0.38, 0, 6.15]]}, {"site": "O1", "mean": -3.08, "tensor": [[-1.88, 0, -0.82], [0, -1.34, 0], [-1.84, 0, -6.0]]}, {"site": "O2", "mean": -2.92, "tensor": [[-3.89, 0, 0.45], [0, -2.19, 0], [0.56, 0, -2.68]]}, {"site": "O3", "mean": -2.84, "tensor": [[-4.08, 0, 1.89], [0, -1.45, 0], [2.04, 0, -2.98]]}, {"site": "O4", "mean": -2.95, "tensor": [[-2.05, 0, -0.99], [0, -4.54, 0], [-0.8, 0, -2.27]]}, {"site": "O5", "mean": -3.16, "tensor": [[-1.93, 0, -0.75], [0, -5.6, 0], [-0.68, 0, -1.94]]}, {"site": "F", "mean": -1.79, "tensor": [[-1.99, 0, -0.01], [0, -1.56, 0], [-0.28, 0, -1.8]]}], "infrared_active_frequencies_cm-1": [46, 63, 101, 152, 167, 196, 209, 222, 225, 258, 260, 269, 284, 299, 336, 372, 409, 432, 454, 501, 521, 585, 716, 892], "permittivity_that_each_adds": [20.2, 6.46, 3.94, 7.42, 1.8, 1.5, 1.36, 2.84, 0.23, 0.83, 3.58, 1.67, 0.33, 0.35, 0.03, 1.64, 0.22, 1.57, 0.32, 1.72, 0.18, 0.0, 0.09, 0.1], "other_optical_frequencies_cm-1": [39, 57, 94, 113, 151, 163, 182, 222, 227, 235, 237, 277, 279, 285, 324, 376, 404, 416, 467, 496, 524, 589, 627, 803], "highest_polar_longitudinal_frequency_cm-1": 942}, "structure": {"cell": {"a": 14.771, "b": 3.819, "c": 10.272, "beta": 133.09}, "sites": [["Pb", "4i", 0.4166, 0, 0.1605], ["Ti", "4i", 0.1214, 0, 0.5469], ["Ti", "4i", 0.16, 0, 0.2255], ["O", "2a", 0, 0, 0], ["O", "4i", 0.0617, 0, 0.6632], ["O", "4i", 0.1202, 0, 0.3527], ["O", "4i", 0.3021, 0, 0.758], ["O", "4i", 0.3517, 0, 0.4293], ["F", "4i", 0.2147, 0, 0.064]], "relaxed_in": "r²SCAN", "starting_structure": "a calculated one from the Materials Project"}, "ground_state": {"method": "r²SCAN", "program": "dft", "energy_above_hull_meV_per_atom": 0, "magnetic_order": "none"}, "notes_on_the_results": {"notes": ["Of the 58.4 that the ions add to the mean permittivity, 20.2 comes from the vibration at 46 cm⁻¹ (kinetic energy 46% Pb, 28% O and 22% Ti), 7.42 from that at 152 cm⁻¹ (87% Ti and 10% O) and 6.46 from that at 63 cm⁻¹ (43% Pb, 29% O and 26% Ti). The polar vibrations' mean frequency, weighted by what each adds and taken over inverse squares, is 69 cm⁻¹.", "The lowest optical vibration's kinetic energy is 98% Pb, and the highest one's 88% O and 11% Ti.", "The structure's symmetry forbids piezoelectricity."]}, "run_times": {"this_property": ["r²SCAN DFPT Γ-point phonons, permittivity and Born charges with their ground state (17 atoms, 48 k-points, further k-points of its own for the field's response): 31 s on 16 vCPUs (AMD EPYC).", "r²SCAN DFPT Γ-point phonons with their ground state (17 atoms, 180 k-points): 67 s on 16 vCPUs (AMD EPYC).", "Together these used 26 vCPU-minutes."]}}